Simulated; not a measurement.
{"formula": "Ba2SrBN3", "space_group": "P4/mmm", "property": "Seebeck coefficient against doping and temperature", "of": {"carriers": "holes"}, "method": {"name": "Boltzmann equation at a constant relaxation time, on r²SCAN's bands with spin–orbit coupling", "program": "The DFT code and BoltzTraP2 26.3.1", "known_error": "In our only tests with gaps over 1 eV in r²SCAN, on three oxides and TiCoSb, whose gaps reach 2.2 eV, it fell short of all 14 measured coefficients, typically by a third. Our checks add no k-points between the lines that a note describes, so a value can occasionally be off by several times what they show, above all where many bands cross near an edge, as in a supercell."}, "notes": ["Each mass is that of one parabolic band with as many holes and the same conductivity or Seebeck coefficient. Those are of the holes alone, and count the undoped crystal's own among them.", "The values without an axis are for grains of all orientations side by side.", "While one sign of carrier conducts, the coefficient depends on how the relaxation time changes with energy, and not on its length. The second set of values has scattering in proportion to the density of states, which in doped crystals missed measurements by more, nearly always falling short, and sometimes had the wrong sign.", "Doping only moves the Fermi level in the static crystal's bands, which is crude at 10²¹ per cm³. Phonon drag and polarons are left out, and whether the crystal can be so doped or so heated isn't calculated.", "The remaining notes are on the crystal's structure and ground state.", "The gap in r²SCAN is typically 20 to 30% too narrow, by our tests."], "caution": "Some of these results are doubtful; see the notes after them.", "values": {"net_doping_per_cm3": [1e+18, 1e+19, 1e+20, 1e+21], "seebeck_coefficient_microvolt_per_K": {"300 K": [583, 388, 212, 115], "600 K": [731, 534, 341, 170], "900 K": [734, 587, 391, 200]}, "seebeck_coefficient_with_scattering_by_density_of_states_microvolt_per_K": {"300 K": [500, 303, 122, 32], "600 K": [619, 422, 232, 101], "900 K": [286, 499, 311, 150]}, "seebeck_coefficient_by_axis_microvolt_per_K": {"a": {"300 K": [572, 377, 205, 127], "600 K": [748, 551, 360, 197], "900 K": [534, 617, 424, 236]}, "c": {"300 K": [585, 389, 213, 114], "600 K": [729, 531, 338, 166], "900 K": [771, 583, 386, 194]}}, "conductivity_over_relaxation_time_1e18_per_ohm_m_s": {"300 K": [0.036, 0.36, 3.5, 32], "600 K": [0.032, 0.32, 3.1, 29], "900 K": [0.03, 0.29, 2.8, 27]}, "conductivity_over_relaxation_time_by_axis_1e18_per_ohm_m_s": {"a": {"300 K": [0.0064, 0.064, 0.6, 5.4], "600 K": [0.0058, 0.058, 0.57, 5.7], "900 K": [0.0071, 0.059, 0.59, 5.9]}, "c": {"300 K": [0.094, 0.94, 9.2, 84], "600 K": [0.084, 0.84, 8.3, 77], "900 K": [0.076, 0.74, 7.4, 69]}}, "undoped_seebeck_coefficient_microvolt_per_K": {"600 K": -235, "900 K": -167}, "undoped_seebeck_coefficient_with_scattering_by_density_of_states_microvolt_per_K": {"600 K": -892, "900 K": -616}, "undoped_seebeck_coefficient_by_axis_microvolt_per_K": {"a": {"600 K": -894, "900 K": -610}, "c": {"600 K": 795, "900 K": 548}}, "undoped_conductivity_over_relaxation_time_1e18_per_ohm_m_s": {"600 K": 0.00014, "900 K": 0.011}, "undoped_conductivity_over_relaxation_time_by_axis_1e18_per_ohm_m_s": {"a": {"600 K": 0.00013, "900 K": 0.01}, "c": {"600 K": 0.00017, "900 K": 0.012}}, "undoped_carriers_of_each_sign_per_cm3": {"600 K": 1600000000000000.0, "900 K": 1.3e+17}, "fermi_level_below_the_valence_band_top_eV": {"300 K": [-0.1, -0.04, 0.03, 0.14], "600 K": [-0.28, -0.16, -0.04, 0.11], "900 K": [-0.49, -0.31, -0.13, 0.07]}, "conductivity_mass_in_electron_masses": {"300 K": [0.79, 0.79, 0.81, 0.89], "600 K": [0.89, 0.89, 0.9, 0.96], "900 K": [0.98, 0.98, 0.99, 1.0]}, "seebeck_mass_in_electron_masses": {"300 K": [2.0, 2.0, 2.3, 4.3], "600 K": [3.2, 3.2, 3.3, 3.7], "900 K": [3.2, 3.2, 3.2, 3.2]}, "highest_power_factor_over_relaxation_time_1e10_W_per_m_K2_s": {"300 K": 42, "600 K": 85, "900 K": 110}, "doping_at_that_power_factor_per_cm3": {"300 K": 1e+21, "600 K": 1e+21, "900 K": 1e+21}, "seebeck_coefficient_at_that_power_factor_microvolt_per_K": {"300 K": 115, "600 K": 170, "900 K": 200}, "gap_of_these_bands_eV": 1.12}, "structure": {"cell": {"a": 4.027, "c": 8.561}, "sites": [["Ba", "2g", 0, 0, 0.2906], ["Sr", "1c", 0.5, 0.5, 0], ["B", "1d", 0.5, 0.5, 0.5], ["N", "1a", 0, 0, 0], ["N", "2h", 0.5, 0.5, 0.342]], "relaxed_in": "r²SCAN", "starting_structure": "a calculated one, made by putting other elements into a structure from the Materials Project or the Crystallography Open Database and relaxing it with the learned potential PET-OMat"}, "ground_state": {"method": "r²SCAN", "program": "dft", "energy_above_hull_meV_per_atom": 11, "magnetic_order": "none"}, "notes_on_the_results": {"notes": ["The undoped crystal's own electrons and holes change the coefficient by 10 μV/K or more up to 10¹⁸ per cm³ at 900 K, and the second set's often at heavier doping and lower temperature too. Those values hang on the gap, and on giving electrons and holes the same relaxation time. r²SCAN usually makes a gap too narrow. HSE06 gives these bands a gap of 1.80 eV.", "The bands have a gap of 1.12 eV, against a gap of 1.13 eV without spin–orbit coupling.", "Within 0.3 eV of their top, the valence bands have maxima at M (one valley), at Γ (one valley, 0.11 eV lower), at Z (one valley, 0.11 eV lower), at Γ (one valley, 0.15 eV lower) and further off at other points. Valleys with a barrier of under 15 meV between them count as one. Where two bands cross, the interpolation can make the crossing look like a valley.", "The sums count the calculated bands' states within 1.2 eV of the band edges, with BoltzTraP2's limit on the Fermi function's argument (fd._FD_XMAX) set to 60. For the second set, our script finds the mean squared velocity at each energy in bins of 0.005 meV, on up to eight randomly shifted k-meshes.", "BoltzTraP2 interpolated the bands from 1,051 k-points that symmetry leaves distinct, and misses further points near the edges by about 1 meV. The crystal's lattice planes lie up to 8.6 Å apart, so each k-point near a band edge was put on a line of 12 across the zone, at right angles to those planes. As a check, the sums were repeated with lines of half as many, and with a Fourier series that is smoother from one line to the next, each time with other random shifts. That changes the given tables of Seebeck coefficients and conductivities by 2% or less, with a coefficient's size taken as at least 86 μV/K and at most 500.", "The undoped values hang on the gap, and the coefficient above all on the assumption that electrons and holes have the same relaxation time. At 600 K they hold only for a perfect crystal, since a real one's defects can outnumber so few carriers. At 300 K so few carriers cross the gap that they aren't given.", "The highest power factor is sought among the dopings of 10¹⁷ to 10²¹ per cm³ that give the coefficient the carriers' own sign, and leave the Fermi level within 0.5 eV of the gap. At 300, 600 and 900 K it is still rising at one of those limits."]}, "run_times": {"this_property": ["r²SCAN+SOC single point with band energies, 3 runs (7 atoms, 64 k-points): from 5 s (bands at 40 k-points) to 19 s (bands at 122 k-points) on 16 vCPUs, summing to 42 s.", "r²SCAN+SOC single point with band energies, 3 runs (7 atoms, 64 k-points): from 53 s (bands at 247 k-points) to 2.8 min (bands at 246 k-points) on 4 vCPUs (Intel Xeon), summing to 5.2 min.", "BoltzTraP2, band interpolation and Boltzmann transport, 3 runs (7 atoms, 8 bands): from 20 s (1,051 irreducible k-points) to 22 s (844 irreducible k-points) on 4 vCPUs, summing to 63 s.", "BoltzTraP2, band interpolation and search for valleys (7 atoms, 8 bands, 317 irreducible k-points): 2 s on 4 vCPUs (AMD EPYC).", "Together these used 36 vCPU-minutes."]}}